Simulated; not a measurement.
{"formula": "RbInS2", "space_group": "I4/mcm", "property": "spin–orbit splittings at the band edges", "method": {"name": "r²SCAN with spin–orbit coupling", "program": "dft", "known_error": "In our tests on 11 semiconductors with no atom heavier than tellurium, r²SCAN's split-off energies were typically 5% under the measured ones (in Carrier and Wei, arXiv:cond-mat/0403409), while its gaps are usually too narrow, and its spin splittings have had only one test against measurement (Sakano et al., arXiv:1205.3005)."}, "notes": ["The bands, and so the gap, were made self-consistent with spin–orbit coupling, with no atom moved.", "The crystal has an inversion, which with time reversal keeps every level twofold, so no band's spins are split.", "The remaining notes are on the crystal's structure and ground state.", "The gap in r²SCAN+rVV10 is typically 20 to 30% too narrow, by our tests."], "caution": "The crystal's structure or ground state is in some doubt; see the notes after the results.", "values": {"r²SCAN_gap_without_the_coupling_eV": 2.74, "r²SCAN_gap_with_the_coupling_eV": 2.71, "valence_top_at": "Γ", "conduction_bottom_at": "Γ", "valence_spin_splitting_meV": 0, "valence_spin_splitting_coefficient_α_eV_Å": 0, "conduction_spin_splitting_meV": 0, "conduction_spin_splitting_coefficient_α_eV_Å": 0}, "structure": {"cell": {"a": 7.966, "c": 6.753}, "sites": [["Rb", "4a", 0, 0, 0.25], ["In", "4b", 0, 0.5, 0.25], ["S", "8h", 0.1635, 0.6635, 0]], "relaxed_in": "r²SCAN+rVV10", "starting_structure": "a calculated one from the Materials Cloud three-dimensional crystals database, as copied in the data set Massive Atomic Diversity"}, "ground_state": {"method": "r²SCAN+rVV10", "program": "dft", "energy_above_hull_meV_per_atom": 24, "magnetic_order": "none"}, "notes_on_the_results": {"notes": ["Without the coupling, neither edge is a threefold level that lies clear of the other bands, so no split-off energy is given.", "The remaining notes are on the crystal's structure and ground state.", "The crystal lies 24 meV per atom above another structure of this formula, a measured one (COD 1535651) in space group C2/c."]}, "run_times": {"this_property": ["r²SCAN single point, 2 runs (8 atoms): 6 s (45 k-points) and 8 s (192 k-points) on 4 vCPUs (AMD EPYC).", "r²SCAN single point with band energies, 2 runs (8 atoms, 45 k-points): 7 s (bands at 15 k-points) and 9 s (bands at 36 k-points) on 4 vCPUs (AMD EPYC).", "r²SCAN+SOC single point with band energies (8 atoms, 45 k-points, with a search for the band edges over many further k-points): 10 s on 16 vCPUs (AMD EPYC).", "Together these used 4.7 vCPU-minutes."]}}